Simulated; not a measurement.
{"formula": "LiSr4Si4N8F", "space_group": "P4nc", "property": "surface energy and band edges", "of": {"face": "(1 0 0)", "terminations": ["LiF, with SrN at 0.56 Å beneath it as cut", "SrN, with Si at 0.55 Å beneath it as cut"]}, "method": {"name": "r²SCAN on a slab", "program": "dft"}, "notes": ["The cut breaks 7.8 Sr–N (2.59 to 2.63 Å), 3.9 Li–N (2.09 Å), 3.9 Si–N (1.73 Å) and 3.9 Sr–F (2.55 Å) bonds per nm², for the two new faces together.", "The slab's two sides differ, so its energy and stress are their means, and any pair of numbers is in the order of the terminations.", "The slab is bare and stoichiometric. A learned potential (PET-OMat) chose its cut.", "The remaining notes are on the crystal's structure and ground state.", "The gap in r²SCAN is typically 20 to 30% too narrow, by our tests."], "caution": "Some of these results are doubtful; see the notes after them.", "structure": {"cell": {"a": 9.319, "c": 5.5}, "sites": [["Li", "2a", 0, 0, -0.0009], ["Sr", "8c", 0.0561, 0.2667, 0.4102], ["Si", "8c", 0.1196, 0.7702, 0.9077], ["N", "8c", 0.0644, 0.2085, 0.9142], ["N", "8c", 0.1729, 0.675, 0.6568], ["F", "2a", 0, 0, 0.371]], "relaxed_in": "r²SCAN", "starting_structure": "a calculated one from the Materials Cloud three-dimensional crystals database, as copied in the data set Massive Atomic Diversity", "slab": {"atoms": 108, "thickness_A": 28.0, "surface_cell": {"a": 5.5, "b": 9.32, "gamma": 90.0}}}, "values": {"mean_surface_energy_J_per_m2": null, "ionisation_energy_eV": null, "electron_affinity_eV": null}, "ground_state": {"method": "r²SCAN", "program": "dft", "energy_above_hull_meV_per_atom": 0, "magnetic_order": "none"}, "notes_on_the_results": {"notes": ["As cut, the slab has an electric field inside, from a polar cut or from charge that passes between its sides, and it wasn't relaxed. Another termination of this face needn't have one. Such a field tilts a slab's levels, and makes its energy depend on its thickness. So its figures are unreliable, and none is given as a value."], "on_the_method": {"known_error": "None applies, since it gives no value."}}, "run_times": {"this_property": ["The learned potential PET-OMat, first guess at the structure, which DFT may not use (36 atoms): 11 s on 4 vCPUs (AMD EPYC).", "The learned potential PET-OMat, screening and relaxations of candidate slabs, 4 runs: from 1.8 min (at most 128 atoms, 1 face) to 12 min (at most 200 atoms, 6 faces) on 16 vCPUs, summing to 24 min.", "r²SCAN single point, 20 runs: from 21 s (72 atoms, 8 k-points, cell with vacuum) to 10 min (180 atoms, 30 k-points, cell with vacuum) on 16 vCPUs (AMD EPYC), summing to 46 min.", "r²SCAN single point, 5 runs: from 22 s (72 atoms, 3 k-points, cell with vacuum) to 45 s (36 atoms, 36 k-points) on 4 vCPUs, summing to 2.4 min.", "r²SCAN relaxation in a fixed cell, 8 runs (cell with vacuum): from 30 s (72 atoms, 6 k-points, 7 steps) to 2.8 min (180 atoms, 4 k-points, 8 steps) on 16 vCPUs (AMD EPYC), summing to 9.2 min.", "r²SCAN single point with band energies, 4 runs (cell with vacuum): from 1.7 min (108 atoms, 8 k-points, bands at 18 k-points) to 7.3 min (180 atoms, 6 k-points, bands at 14 k-points) on 16 vCPUs (AMD EPYC), summing to 13 min.", "r²SCAN single point with band energies, 2 runs (36 atoms, bands at 1 k-point): 19 s (16 k-points) and 28 s (36 k-points) on 4 vCPUs (Intel Xeon).", "HSE06 single point, 5 runs: from 40 s (36 atoms, 36 k-points) to 3.0 min (108 atoms, 4 k-points, cell with vacuum) on 16 vCPUs (AMD EPYC), summing to 7.6 min.", "Together these used 27 vCPU-hours.", "These runs were for 7 cuts of its faces together."]}}